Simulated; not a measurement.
{"formula": "Rb3ReO5", "space_group": "P3_121", "property": "electric field gradients and quadrupole couplings", "method": {"name": "r²SCAN", "program": "dft", "known_error": "In our tests on 74 crystals, 83 quadrupole couplings of various elements lay typically 10% from the measured ones, and within 25% four times in five, though small ones can be far off."}, "notes": ["The gradients are for atoms at rest. Vzz is the tensor's principal value of largest size. A coupling is the size of eQVzz/h, for the isotope's tabulated quadrupole moment Q (Stone, IAEA, INDC(NDS)-0833, 2021). A site's number counts its element's sites in the structure's order. The gradients are calculated with harder PAW data than usual, which can change the gradients at elements other than Re by about a tenth.", "Spin–orbit coupling is left out, which can move the gradients at and beside Re. In our tests it moved some heavy elements' by next to nothing, and Bi's in Bi₂Se₃ by over half.", "The remaining notes are on the crystal's structure and ground state.", "The gap in r²SCAN is typically 20 to 30% too narrow, by our tests."], "caution": "Some of these results are doubtful; see the notes after them.", "structure": {"cell": {"a": 6.324, "c": 15.122}, "sites": [["Rb", "3a", 0.2855, 0, "1/3"], ["Rb", "6c", 0.074, 0.366, 0.9165], ["Re", "3b", 0.3794, 0, "5/6"], ["O", "3b", 0.6637, 0, "5/6"], ["O", "6c", 0.1498, 0.309, 0.2527], ["O", "6c", 0.2379, 0.7144, 0.7681]], "relaxed_in": "r²SCAN", "starting_structure": "a guess, made by putting other elements into another crystal's structure, and relaxing or resizing it with learned potentials"}, "values": {"sites": {"Rb1": {"Vzz_1e21_V_per_m2": 7.82, "asymmetry": 0.48, "isotope": "87Rb", "quadrupole_coupling_size_MHz": 25.2, "highest_NQR_line_MHz": 13.1}, "Rb2": {"Vzz_1e21_V_per_m2": 2.58, "asymmetry": 0.29, "isotope": "87Rb", "quadrupole_coupling_size_MHz": 8.32, "highest_NQR_line_MHz": 4.22}, "Re": {"Vzz_1e21_V_per_m2": -44.3, "asymmetry": 0.11, "Vzz_axis": "towards a neighbouring O", "isotope": "187Re", "quadrupole_coupling_size_MHz": 2078, "highest_NQR_line_MHz": 622}, "O1": {"Vzz_1e21_V_per_m2": -6.31, "asymmetry": 0.76, "isotope": "17O", "quadrupole_coupling_size_MHz": 3.9, "highest_NQR_line_MHz": 1.07}, "O2": {"Vzz_1e21_V_per_m2": -5.81, "asymmetry": 0.93, "isotope": "17O", "quadrupole_coupling_size_MHz": 3.59, "highest_NQR_line_MHz": 0.962}, "O3": {"Vzz_1e21_V_per_m2": -1.3, "asymmetry": 0.45, "isotope": "17O", "quadrupole_coupling_size_MHz": 0.804, "highest_NQR_line_MHz": 0.232}}}, "ground_state": {"method": "r²SCAN", "program": "dft", "energy_above_hull_meV_per_atom": 0, "magnetic_order": "none"}, "notes_on_the_results": {"notes": ["Among the atoms of Re, Vzz lies along 3 different directions.", "By Löwdin's projections, Re's d orbitals hold 4.59 electrons, and dxy + dx²−y² − (dxz + dyz)/2 − dz² is +0.04, with z along the axis of Vzz. These counts move charge from anions to cations, so they compare only between sites with like neighbours, and to about 0.03 electron. A positive imbalance makes Vzz more positive, but uneven p orbitals, which aren't counted, often outweigh it.", "Where the asymmetry is near 1, Vzz's sign and axis say little."]}, "run_times": {"this_property": ["r²SCAN single point with electric field gradients (27 atoms, 72 k-points, 800 eV cutoff): 2.4 min on 4 vCPUs (Intel Xeon).", "r²SCAN single point (27 atoms, 72 k-points): 78 s on 4 vCPUs (Intel Xeon).", "Together these used 15 vCPU-minutes."]}}